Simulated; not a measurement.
{"formula": "CrGa4", "space_group": "Im-3m", "property": "Seebeck coefficient against doping and temperature", "of": {"carriers": "holes"}, "method": {"name": "Boltzmann equation at a constant relaxation time, on HSE06's bands with spin–orbit coupling, as our own script fitted them to its levels and r²SCAN's", "program": "The DFT code and BoltzTraP2 26.3.1", "known_error": "In our tests on five undoped semimetals at 300 K, it had the wrong sign in two, and missed the measured coefficients by 8 to 79 μV/K, while it gave another, Fe₂VAl, a false gap of about 1 eV. In later tests with the DFT code on ScAs and WSi₂, whose bands overlap by over 1 eV, it had the right signs, and missed their small coefficients by up to 7 μV/K. Our only test on a doped crystal whose bands overlap by over 0.1 eV in r²SCAN was Cu₃SbSe₄, which is really a semiconductor, and there it missed measured coefficients by up to 370 μV/K."}, "notes": ["BoltzTraP2 interpolated the bands from 566 k-points that symmetry leaves distinct, and misses further points near the edges by about 1 meV.", "Each mass is that of one parabolic band with as many holes and the same conductivity or Seebeck coefficient. Those are of the holes alone, and count the undoped crystal's own among them.", "While one sign of carrier conducts, the coefficient depends on how the relaxation time changes with energy, and not on its length. The second set of values has scattering in proportion to the density of states, which in doped crystals missed measurements by more, nearly always falling short, and sometimes had the wrong sign. Among undoped semimetals it had the measured sign in CoSi, NbP, NbAs, TaAs and ScAs, but on r²SCAN's bands not in Fe₂VAl.", "Doping only moves the Fermi level in the static crystal's bands, which is crude at 10²¹ per cm³. Phonon drag and polarons are left out, and whether the crystal can be so doped or so heated isn't calculated."], "caution": "Some of these results are doubtful; see the notes after them.", "structure": {"cell": {"a": 5.6}, "sites": [["Cr", "2a", 0, 0, 0], ["Ga", "8c", 0.25, 0.25, 0.25]], "relaxed_in": "r²SCAN", "starting_structure": "a calculated one from the Materials Project"}, "values": {"net_doping_per_cm3": [1e+18, 1e+19, 1e+20, 1e+21], "seebeck_coefficient_microvolt_per_K": {"300 K": [22, 22, 26, 33], "600 K": [28, 30, 41, 62], "900 K": [23, 25, 41, 86]}, "seebeck_coefficient_with_scattering_by_density_of_states_microvolt_per_K": {"300 K": [-20, -19, -14, 6], "600 K": [-44, -43, -37, -1], "900 K": [-55, -54, -52, -19]}, "conductivity_over_relaxation_time_1e18_per_ohm_m_s": {"300 K": [31, 32, 35, 75], "600 K": [34, 34, 37, 74], "900 K": [39, 39, 41, 72]}, "undoped_seebeck_coefficient_microvolt_per_K": {"300 K": 22, "600 K": 28, "900 K": 23}, "undoped_seebeck_coefficient_with_scattering_by_density_of_states_microvolt_per_K": {"300 K": -20, "600 K": -44, "900 K": -55}, "undoped_conductivity_over_relaxation_time_1e18_per_ohm_m_s": {"300 K": 31, "600 K": 34, "900 K": 39}, "undoped_carriers_of_each_sign_per_cm3": {"300 K": 1.3e+20, "600 K": 1.6e+20, "900 K": 2e+20}, "fermi_level_below_the_valence_band_top_eV": {"300 K": [0.13, 0.13, 0.16, 0.33], "600 K": [0.11, 0.11, 0.14, 0.32], "900 K": [0.09, 0.09, 0.12, 0.29]}, "conductivity_mass_in_electron_masses": {"300 K": [0.23, 0.23, 0.26, 0.39], "600 K": [0.27, 0.27, 0.29, 0.41], "900 K": [0.32, 0.32, 0.34, 0.44]}, "seebeck_mass_in_electron_masses": {"300 K": [0.73, 0.74, 0.79, 1.2], "600 K": [0.86, 0.86, 0.91, 1.3], "900 K": [1.0, 1.0, 1.1, 1.4]}, "highest_power_factor_over_relaxation_time_1e10_W_per_m_K2_s": {"300 K": 8.1, "600 K": 29, "900 K": 54}, "doping_at_that_power_factor_per_cm3": {"300 K": 1e+21, "600 K": 1e+21, "900 K": 1e+21}, "seebeck_coefficient_at_that_power_factor_microvolt_per_K": {"300 K": 33, "600 K": 62, "900 K": 86}, "overlap_of_these_bands_eV": 0.34}, "ground_state": {"method": "r²SCAN", "program": "dft", "energy_above_hull_meV_per_atom": 0, "magnetic_order": "none"}, "notes_on_the_results": {"notes": ["The bands are r²SCAN's, corrected by a fit to HSE06's own levels at 55 k-points. Near the edges the fit misses a point that is left out of it by about 7 meV, on average.", "The bands have an overlap of 0.34 eV, against an overlap of 0.44 eV in r²SCAN with spin–orbit coupling. A narrow gap or an overlap can change much with the method, and these results with it.", "Within 0.3 eV of their top, the valence bands have maxima at a point near k = (0.17, 0, 0) (6 valleys). Here k is in the reciprocal axes of the conventional cell. Valleys with a barrier of under 15 meV between them count as one.", "If the real crystal has a gap, even HSE06 may leave it too narrow or closed, since the structure was relaxed without one, which can move the bonds that set it.", "The undoped crystal's own electrons and holes change the coefficient by 10 μV/K or more up to 10²⁰ per cm³ at 300 K, up to 10²¹ at 600 K and up to 10²¹ at 900 K, and the second set's often at heavier doping and lower temperature too. Those values hang on the overlap, and on giving electrons and holes the same relaxation time.", "The undoped values hang on the overlap, and the coefficient above all on the assumption that electrons and holes have the same relaxation time. At 300, 600 and 900 K the two sets disagree even in its sign, so the bands alone don't settle it.", "The highest power factor is sought among the dopings of 10¹⁷ to 10²¹ per cm³ that give the coefficient the carriers' own sign, and leave the Fermi level within 0.5 eV of the overlap. At 300, 600 and 900 K it is still rising at one of those limits. At 300, 600 and 900 K its coefficient is under 100 μV/K in size, so the carriers' own conduction of heat would leave a poor thermoelectric."]}, "run_times": {"this_property": ["r²SCAN+SOC single point with band energies, 3 runs (5 atoms, 9×9×9 k-mesh): from 14 s (bands at 8 k-points) to 17 s (bands at 29 k-points) on 4 vCPUs (AMD EPYC), summing to 46 s.", "r²SCAN+SOC single point with band energies, 6 runs (5 atoms, 9×9×9 k-mesh): from 10 s (bands at 45 k-points) to 13 s (bands at 129 k-points) on 16 vCPUs (AMD EPYC), summing to 70 s.", "Gaussian-process model of a hybrid's correction to the bands, 3 runs: 2 to 3 s each on 4 vCPUs (AMD EPYC), summing to 8 s.", "HSE06+SOC single point with band energies, 2 runs (5 atoms, 4×4×4 k-mesh, light settings): 3.4 min (bands at 20 k-points) and 6.1 min (bands at 27 k-points) on 16 vCPUs (AMD EPYC).", "BoltzTraP2, band interpolation and Boltzmann transport (5 atoms, 8 bands, 566 irreducible k-points): 24 s on 4 vCPUs (AMD EPYC).", "BoltzTraP2, band interpolation and search for valleys (5 atoms, 8 bands, 566 irreducible k-points): 22 s on 4 vCPUs (AMD EPYC).", "Together these used 2.9 vCPU-hours."]}}